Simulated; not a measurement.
{"formula": "Rb2SmYSe4", "space_group": "P2/m", "property": "refractive index and optical absorption", "method": {"name": "r²SCAN+rVV10 by independent particles, moved to HSE06's gap, without excitons, local fields, phonons or spin–orbit coupling", "program": "our DFT code", "known_error": "We have no test with 4f electrons held in the core, and in our tests on 54 other crystals with direct gaps over 1.2 eV, it missed the refractive index measured below the gap by 3% on average."}, "notes": ["The 4f electrons of Sm are held in the core, so every transition from or to them is missing, and the real crystal can absorb light below these onsets.", "The onsets share the error of HSE06's gap. In our tests on six semiconductors with 4f electrons in the core, HSE06's gap was narrower than the measured one, mostly an edge of absorption, by 0.35 eV on average and by up to 0.6.", "The remaining notes are on the crystal's structure and ground state.", "Sm is calculated as trivalent, with its 4f electrons held in the core, so their moment and levels are left out. Its PAW file is pslibrary's, regenerated with an added f projector that was set by agreement with VASP.", "Sm's empty 4f level may really lie below the conduction band, and narrow the gap.", "The gap in r²SCAN+rVV10 is usually too narrow, unless a real 4f level lies inside it."], "structure": {"cell": {"a": 7.342, "b": 4.239, "c": 8.272, "beta": 107.2}, "sites": [["Rb", "1a", 0, 0, 0], ["Rb", "1e", 0.5, 0.5, 0], ["Sm", "1f", 0, 0.5, 0.5], ["Y", "1g", 0.5, 0, 0.5], ["Se", "2m", 0.2375, 0, 0.7004], ["Se", "2n", 0.2711, 0.5, 0.3014]], "relaxed_in": "r²SCAN+rVV10", "starting_structure": "a calculated one from the Alexandria database"}, "values": {"refractive_index_at_long_wavelengths": 2.27, "electronic_permittivity": 5.14, "refractive_index_at_589_nm": 2.41, "refractive_index_at_589_nm_by_polarisation": {"perpendicular to the ab plane": 2.31, "along b": 2.46, "along a": 2.46}, "birefringence_at_long_wavelengths": 0.109, "birefringence_at_589_nm": 0.152, "abbe_number": null, "onset_of_direct_absorption_at_1_per_μm_eV": 3.35, "onset_above_band_gap_eV": 0.65, "onset_of_direct_absorption_at_10_per_μm_eV": 3.47, "direct_absorption_at_589_nm_per_μm": 0, "efficiency_of_an_ideal_solar_cell_0.5_μm_thick_by_direct_absorption_percent": 2.1}, "ground_state": {"method": "r²SCAN+rVV10", "program": "our DFT code", "energy_above_hull_meV_per_atom": 2, "magnetic_order_without_4f_moments": "none"}, "notes_on_the_results": {"notes": ["Every transition is moved up by 0.48 eV, which makes the least direct gap 2.70 eV, as in HSE06. That is also its band gap.", "The transition across r²SCAN+rVV10's least direct gap, at Γ, is weak: its Kane energy 2|p|²/m is 0.03 eV, as a mean over polarisations. That is summed over the 2 transitions within about 0.03 eV of the lowest. The first transition at that point whose mean Kane energy is 1 eV or more lies 0.74 eV higher.", "Direct absorption that is under 1 per μm, but can still matter in a thick piece, begins at the least direct gap of 2.70 eV.", "Some polarisation reaches 1 per μm at 3.32 eV, and at 3.41 eV all of them do, a spread of 0.08 eV. The first polarisation lies along b and the last at 3° from c, 90° apart.", "Up to 10 eV, the mean ε₂, smoothed by 0.1 eV, has peaks of 8.2 at 4.0 eV and 7.8 at 6.5 eV.", "The mean index rises by 0.1343 from 656 to 486 nm, for an Abbe number of 10.5, which doesn't count, since the crystal absorbs at or near those wavelengths.", "Sunlight (AM1.5G) offers 4.0 mA/cm² above the band gap of 2.70 eV, of which a film 500 nm thick on a mirror, with no reflection at its front, absorbs 1.0. With only the radiative loss of a perfect absorber with that gap, a film's efficiency would be 2.1%."]}, "run_times": {"this_property": ["Our DFT code, HSE06 single point with band energies (8 atoms, 48 k-points, bands at 3 k-points): 45 s on 16 vCPUs (AMD EPYC).", "Our DFT code, r²SCAN+rVV10 single point with independent-particle optics (8 atoms, 72 k-points, 36-point k-mesh for the optics, 106 bands, k·p interpolation between the k-points): 93 s on 4 vCPUs (Intel Xeon).", "Our DFT code, r²SCAN+rVV10 single point with independent-particle optics (8 atoms, 72 k-points, 1 k-point for the optics, 26 empty bands): 40 s on 4 vCPUs (Intel Xeon).", "Together these used 21 vCPU-minutes."]}}